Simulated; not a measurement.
{"formula": "ZrTi2Cu2Zn2", "space_group": "C2/m", "property": "electric field gradients and quadrupole couplings", "method": {"name": "r²SCAN", "program": "dft", "known_error": "In our tests on 74 crystals, none a known magnet or with a U, 83 quadrupole couplings lay typically 10% from the measured ones, but small ones can be far off, and in four salts with nearly degenerate d orbitals Fe's Mössbauer splittings were mostly 1.6 to 3 times too large."}, "notes": ["The gradients are for atoms at rest. Vzz is the tensor's principal value of largest size. A coupling is the size of eQVzz/h, for the isotope's tabulated quadrupole moment Q (Stone, IAEA, INDC(NDS)-0833, 2021).", "The gradients are those of the magnetic state, whose order, uneven filling of the orbitals or slight distortion can give a site a gradient or an asymmetry that the structure's symmetry forbids. Where it makes a site's atoms differ, the largest is given. An NQR line leaves out the hyperfine field of that order, which would split it.", "The remaining notes are on the crystal's structure and ground state.", "r²SCAN can give a metal moments that are too large, or that the real one lacks, and can choose the wrong order."], "caution": "Some of these results are doubtful; see the notes after them.", "structure": {"cell": {"a": 9.024, "b": 4.247, "c": 5.629, "beta": 93.61}, "sites": [["Zr", "2a", 0, 0, 0], ["Ti", "4i", 0.3937, 0, 0.3102], ["Cu", "4i", 0.1262, 0, 0.4436], ["Zn", "4i", 0.3051, 0, 0.8107]], "relaxed_in": "r²SCAN", "starting_structure": "a calculated one from the Alexandria database"}, "values": {"sites": {"Zr": {"Vzz_1e21_V_per_m2": -3.03, "asymmetry": 0.27, "isotope": "91Zr", "quadrupole_coupling_size_MHz": 12.9, "highest_NQR_line_MHz": 3.81}, "Ti": {"Vzz_1e21_V_per_m2": -0.58, "asymmetry": 0.99, "isotope": "49Ti", "quadrupole_coupling_size_MHz": 3.49, "highest_NQR_line_MHz": 0.67}, "Cu": {"Vzz_1e21_V_per_m2": -1.72, "asymmetry": 0.77, "Vzz_axis": "along a", "isotope": "63Cu", "quadrupole_coupling_size_MHz": 9.15, "highest_NQR_line_MHz": 5.01}, "Zn": {"Vzz_1e21_V_per_m2": -3.34, "asymmetry": 0.22, "isotope": "67Zn", "quadrupole_coupling_size_MHz": 9.87, "highest_NQR_line_MHz": 2.93}}}, "ground_state": {"method": "r²SCAN", "program": "dft", "energy_above_hull_meV_per_atom": 96, "magnetic_order": "antiferromagnetic", "kind_of_order_is_decided_in_this_method": false}, "notes_on_the_results": {"notes": ["By Löwdin's projections, Cu's d orbitals hold 9.67 electrons, and dxy + dx²−y² − (dxz + dyz)/2 − dz² is −0.02, with z along the axis of Vzz. These counts move charge from anions to cations, so they compare only between sites with like neighbours, and to about 0.03 electron. A positive imbalance makes Vzz more positive, but uneven p orbitals, which aren't counted, often outweigh it.", "At Zr, Ti and Zn, a coarser mesh of k-points may change the gradient by up to a quarter, or by 0.04 × 10²¹ V/m² where it is small.", "Where the asymmetry is near 1, Vzz's sign and axis say little.", "The remaining notes are on the crystal's structure and ground state.", "The magnetic order is undecided, since the lowest states are too close to rank with confidence."]}, "run_times": {"this_property": ["r²SCAN single point with electric field gradients, 2 runs (14 atoms, spin-polarised): 24 s (420 k-points) and 2.7 min (910 k-points) on 16 vCPUs.", "r²SCAN single point (14 atoms, 486 k-points, spin-polarised): 69 s on 16 vCPUs (Intel Xeon).", "Together these used 68 vCPU-minutes."]}}